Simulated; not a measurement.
{"material": "LaCo2B2", "space_group": "I4/mmm (139)", "method": "Plane-wave PAW DFT in our DFT code, on a perfect, fully ordered crystal, which may really be disordered, or stable only at another pressure or temperature. The main method, r²SCAN, relaxed it at 0 K within its space group, and searched its primitive cell for a lower electronic or magnetic state. Its Fermi surface is in r²SCAN, PBEsol, LAK (the meta-GGA of Lebeda, Aschebrock and Kümmel), HSE06 and r²SCAN with spin–orbit coupling, all from that structure and any moments, with no further search. Spin–orbit coupling is left out unless it's named. The interpolated bands were cut into sheets at a row of energies, for a thermal mean at 295 K, and Chambers's formula was summed over the electrons' semiclassical orbits on them, without magnetic breakdown. Except in any section on phonons, the scattering isn't calculated. Every state is assumed to have either the same mean free path λ or the same relaxation time, whose size then cancels from the weak-field Hall coefficient.", "definitions": "The Hall tensor R is that of E = (R B) × J, and is negative for electrons. Its mean is a third of its trace. The Hall density is 1/|eR|, from that mean, and counts the carriers only for a single round pocket. ρλ is the resistivity times an equal path, and its mean is that of the mean conductivity. The Hall mobility is the size of the mean R over the mean resistivity, so in an anisotropic metal it mixes directions. It's left out where the anisotropy is extreme, or puts it above the mobility for every choice of axes. The ballistic conductance is per area of the named plane. x lies along a, y in the plane of a and b, and z at right angles to both.", "tests": "Our tests, as shares of a Hall tensor's largest component (or of 0.5e-10 m³/C, if that is more), for assumed scattering: in the main method, finer meshes and sheets moved about 4,000 metals' tensors at 0 K by a median 0.3%, about one in 100 by over 10%, and the worst by 56%. Our own sum over the triangles stands in for the orbits where the usual sheets failed, where ρλ differs over tenfold between directions, or where the tensors at 0 and 295 K lie very far apart. In PBEsol, VASP with BoltzTraP2 repeated 131 cells of up to 8 atoms within a median 2.5% for equal paths and 5% for equal times, though a tenth were over about 20% off, and the worst 73%. The finer settings moved the mean transverse magnetoresistance at 100 T nm by a median 0.3% of itself and up to 20%, where it's over 0.001%. HSE06's k-mesh is twice as coarse as the others', and neither it nor the phonons' meshes were tested.", "lab_check": "Our Hall coefficients missed their lab check, which was fixed beforehand for equal paths. In 15 nonmagnetic compounds at room temperature, two of them silicides and none an aluminide, the main method's differed from the measured ones by a median 59%, with one sign wrong, and 5 of 14 elements' signs were wrong too. For equal times the compounds' differed by 57%, with no sign wrong. With the phonons' own scattering they differed by 39%, with no sign wrong, in the 14 that gave a value. Most of the measurements are of films or were read off figures, and three doubtful ones were left out. Other studies of three of our worst misses, which we looked for only afterwards, differ from those used by up to tenfold and lie nearer to ours, so these figures may overstate our errors up to twofold.", "with_the_phonons'_scattering": "Its phonons weren't calculated, so its stability is unchecked too.", "Hall_coefficient_at_295_K_for_assumed_scattering_1e-10_m3_C": {"r²SCAN": {"equal_mean_free_paths": {"field along a": 0.587, "field along c": 5.42, "mean": 2.2}, "equal_relaxation_times": {"field along a": 0.102, "field along c": 4.34, "mean": 1.52}}, "PBEsol": {"equal_mean_free_paths": {"field along a": 0.28, "field along c": 4.97, "mean": 1.84}, "equal_relaxation_times": {"field along a": -0.42, "field along c": 3.9, "mean": 1.02}}, "LAK": {"equal_mean_free_paths": {"field along a": 0.622, "field along c": 5.3, "mean": 2.18}, "equal_relaxation_times": {"field along a": 0.283, "field along c": 4.1, "mean": 1.56}}, "HSE06": {"equal_mean_free_paths": {"field along a": 1.41, "field along c": 4.81, "mean": 2.54}, "equal_relaxation_times": {"field along a": 1.15, "field along c": 3.51, "mean": 1.94}}, "r²SCAN with spin–orbit coupling": {"equal_mean_free_paths": {"field along a": 0.541, "field along c": 5.39, "mean": 2.16}, "equal_relaxation_times": {"field along a": 0.138, "field along c": 4.3, "mean": 1.52}}}, "its_mean_for_equal_paths": {"sign": "All 5 methods with a value have it positive, though they share that assumption.", "range_across_methods_1e-10_m3_C": 0.7, "as_percent_of_their_mean_size": 32.0}, "from_that_mean": {"r²SCAN": {"sign": "as of holes", "Hall_density_1e22_per_cm3": 2.84, "Hall_density_per_atom": 0.374, "Hall_mobility_for_each_nm_of_path_cm2_V_s": 1.49}, "PBEsol": {"sign": "as of holes", "Hall_density_1e22_per_cm3": 3.39, "Hall_density_per_atom": 0.447, "Hall_mobility_for_each_nm_of_path_cm2_V_s": 1.31}, "LAK": {"sign": "as of holes", "Hall_density_1e22_per_cm3": 2.86, "Hall_density_per_atom": 0.378, "Hall_mobility_for_each_nm_of_path_cm2_V_s": 1.45}, "HSE06": {"sign": "as of holes", "Hall_density_1e22_per_cm3": 2.46, "Hall_density_per_atom": 0.324, "Hall_mobility_for_each_nm_of_path_cm2_V_s": 1.6}, "r²SCAN with spin–orbit coupling": {"sign": "as of holes", "Hall_density_1e22_per_cm3": 2.89, "Hall_density_per_atom": 0.381, "Hall_mobility_for_each_nm_of_path_cm2_V_s": 1.46}}, "by_band_in_r²SCAN_for_equal_paths": {"about": "The bands near the Fermi level, upwards in energy, but for those with next to no part. Two that a screw axis sticks together on a face of the zone count as one.", "bands": [{"percent_of_the_conductivity": 1.9, "part_of_the_mean_Hall_coefficient_1e-10_m3_C": 0.449}, {"percent_of_the_conductivity": 3.0, "part_of_the_mean_Hall_coefficient_1e-10_m3_C": 0.493}, {"percent_of_the_conductivity": 88.4, "part_of_the_mean_Hall_coefficient_1e-10_m3_C": 2.23}, {"percent_of_the_conductivity": 6.7, "part_of_the_mean_Hall_coefficient_1e-10_m3_C": -0.975}]}, "magnetoresistance": {"about": "The rise of the resistivity in a field, in % and to no finer than 0.001, for equal paths. It depends only on the field times the path. A mean is over fields and currents along x, y and z. These values have no lab check.", "transverse_mean": {"r²SCAN": {"100 T nm": 0.72, "1000 T nm": 19.0}, "PBEsol": {"100 T nm": 0.71, "1000 T nm": 19.0}, "LAK": {"100 T nm": 0.73, "1000 T nm": 19.0}, "HSE06": {"100 T nm": 0.62, "1000 T nm": 18.0}, "r²SCAN with spin–orbit coupling": {"100 T nm": 0.68, "1000 T nm": 19.0}}, "longitudinal_mean": {"r²SCAN": {"100 T nm": 0.35, "1000 T nm": 9.9}, "PBEsol": {"100 T nm": 0.33, "1000 T nm": 10.0}, "LAK": {"100 T nm": 0.35, "1000 T nm": 9.6}, "HSE06": {"100 T nm": 0.4, "1000 T nm": 12.0}, "r²SCAN with spin–orbit coupling": {"100 T nm": 0.31, "1000 T nm": 9.6}}, "in_r²SCAN_at_100_T_nm": {"field along x": {"current along x": 0.34, "current along y": 0.48, "current along z": 1.2}, "field along y": {"current along x": 0.48, "current along y": 0.34, "current along z": 1.2}, "field along z": {"current along x": 0.52, "current along y": 0.52, "current along z": 0.37}}}, "Fermi_surface": {"r²SCAN": {"rho_lambda_1e-16_ohm_m2": {"along a": 16.4, "along c": 12.2, "mean": 14.7}, "mean_speed_1e5_m_s": 4.39, "ballistic_conductance_1e15_S_m2": {"(001)": 0.574, "(100)": 0.465, "(110)": 0.483, "(101)": 0.478, "(111)": 0.493}}, "PBEsol": {"rho_lambda_1e-16_ohm_m2": {"along a": 15.8, "along c": 11.6, "mean": 14.1}, "mean_speed_1e5_m_s": 4.19, "ballistic_conductance_1e15_S_m2": {"(001)": 0.602, "(100)": 0.486, "(110)": 0.502, "(101)": 0.502, "(111)": 0.512}}, "LAK": {"rho_lambda_1e-16_ohm_m2": {"along a": 16.7, "along c": 12.5, "mean": 15.0}, "mean_speed_1e5_m_s": 4.42, "ballistic_conductance_1e15_S_m2": {"(001)": 0.562, "(100)": 0.456, "(110)": 0.475, "(101)": 0.468, "(111)": 0.484}}, "HSE06": {"rho_lambda_1e-16_ohm_m2": {"along a": 17.7, "along c": 13.0, "mean": 15.8}, "mean_speed_1e5_m_s": 5.66, "ballistic_conductance_1e15_S_m2": {"(001)": 0.539, "(100)": 0.429, "(110)": 0.453, "(101)": 0.441, "(111)": 0.46}}, "r²SCAN with spin–orbit coupling": {"rho_lambda_1e-16_ohm_m2": {"along a": 16.5, "along c": 12.3, "mean": 14.8}, "mean_speed_1e5_m_s": 4.36, "ballistic_conductance_1e15_S_m2": {"(001)": 0.569, "(100)": 0.463, "(110)": 0.482, "(101)": 0.476, "(111)": 0.491}}}, "at_0_K": {"Hall_coefficient_1e-10_m3_C": {"r²SCAN": {"equal_mean_free_paths": {"field along a": 0.664, "field along c": 5.5, "mean": 2.27}, "equal_relaxation_times": {"field along a": 0.252, "field along c": 4.46, "mean": 1.66}}}, "largest_change_of_a_component_with_finer_meshes_and_sheets_in_r²SCAN": {"equal_mean_free_paths": {"1e-10_m3_C": 0.003, "percent_of_the_largest_component": 0.1}, "equal_relaxation_times": {"1e-10_m3_C": 0.002, "percent_of_the_largest_component": 0.0}}}, "copper_calculated_likewise": {"Hall_coefficient_at_295_K_1e-10_m3_C": {"with_the_phonons'_scattering": {"r²SCAN": -0.399, "PBEsol": -0.389, "RPBE": -0.477}, "equal_mean_free_paths": {"r²SCAN": -0.357, "PBEsol": -0.358, "LAK": -0.35, "HSE06": -0.375}, "equal_relaxation_times": {"r²SCAN": -0.452, "PBEsol": -0.453, "LAK": -0.444, "HSE06": -0.472}}, "transverse_magnetoresistance_at_100_T_nm_percent": {"r²SCAN": 0.027, "PBEsol": 0.027, "LAK": 0.027, "HSE06": 0.028}}, "structure_in_r²SCAN": {"conventional_cell": {"lengths_A": [3.5812, 3.5812, 10.2854], "angles_deg": [90.0, 90.0, 90.0]}, "primitive_vectors_A": [[-1.7906, 1.7906, 5.1427], [1.7906, -1.7906, 5.1427], [1.7906, 1.7906, -5.1427]], "fractional_sites": [["La", 0.0, 0.0, 0.0], ["Co", 0.75, 0.25, 0.5], ["Co", 0.25, 0.75, 0.5], ["B", 0.3306, 0.3306, 0.0], ["B", 0.6694, 0.6694, 0.0]]}, "run_times": ["r²SCAN relaxation of the crystal, with a search for lower electronic states, in our DFT code (5 atoms): 773 s on 32 vCPUs (Intel Xeon).", "r²SCAN Fermi sheets at 295 K, with their orbits in a magnetic field, in our DFT code (5 atoms): 493 s on 16 vCPUs (AMD EPYC 9755).", "r²SCAN Fermi sheets at 0 K, with their orbits in a magnetic field, in our DFT code, 2 runs (5 atoms): 104 to 111 s each on 16 vCPUs (AMD EPYC 9755, Intel Xeon).", "PBEsol Fermi sheets at 295 K, with their orbits in a magnetic field, in our DFT code (5 atoms): 229 s on 16 vCPUs (AMD EPYC).", "LAK Fermi sheets at 295 K, with their orbits in a magnetic field, in our DFT code (5 atoms): 192 s on 16 vCPUs (Intel Xeon).", "HSE06 Fermi sheets at 295 K, with their orbits in a magnetic field, in our DFT code (5 atoms): 436 s on 16 vCPUs (AMD EPYC 9755).", "r²SCAN with spin–orbit coupling Fermi sheets at 295 K, with their orbits in a magnetic field, in our DFT code (5 atoms): 143 s on 16 vCPUs (AMD EPYC)."]}